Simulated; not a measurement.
{"film": "amorphous SnO₂", "guest": "Hf", "charge": "+4", "method": "Plane-wave PAW DFT in our DFT code, at Γ, in fixed periodic cells with one added atom of the guest. Many starts were proposed by a learned potential, and r²SCAN found every structure here, with a cutoff of 330 eV, coarse grids and a held total spin. Energies are single points at those structures, with a free spin and the program's search for lower electronic states, in r²SCAN, r²SCAN+rVV10 and PBEsol at 570 eV, and in HSE06 and DD-PBE0 at 510 eV. (The cutoffs are smooth, and the program's warnings quote their upper ends, 10% higher.) Another method may prefer another site, spin or path than r²SCAN's. DD-PBE0 is PBE0 with 1/ε∞ of exact exchange, here 0.23. A full shell with a wide gap was tested for a magnetic state only in r²SCAN. There is no spin–orbit coupling, and no thermal or zero-point term. A cell's highest filled and lowest empty Kohn–Sham levels are given where they lie at the guest, shifted for its images, which can put them outside the gap.", "cells": "The film is modelled by 6 periodic cells, with no surface, which were chosen from 8 for a low energy and a wide gap. First the learned potential PET-MAD-S 1.6 quenched them from the melt at a median rate of about 60 K/ps, with springs to keep hot anions from pairing. r²SCAN, in an earlier build of our DFT code, then aged each by keeping whichever of over 100 local disturbances lowered it, and r²SCAN+rVV10 relaxed it to zero stress. This record uses 2 of them.", "check_against_measurements": "This film and charge haven't been checked. In the method's main check, which it missed, singly charged ions' barriers in SiO₂ and As₂Se₃ were about a quarter too low. Six looser comparisons were from 56% too low to 31% too high, and four disputed or doubtful measurements were missed by factors of 2 to 9.", "known_errors": "Cells' barriers scatter by a median 21% of their mean. A missed chain leaves a barrier too high, and a missed site too low. Searched twice as hard from another seed, 11 barriers under 2.8 eV moved by a mean of 7% (37% at worst). Higher ones are usually too high: 11 moved by a mean of 12% (39% at worst), mostly downwards. The RPA, at r²SCAN's structures, differed from 113 full shells' barriers by a mean of 4%, and VASP's r²SCAN from 14 barriers by 1%. In cells four times as large, 9 barriers at charge +1 moved by a mean of 1.4%, and 3 other saddles weren't found again. Real films have rarer and deeper traps, and other defects, than a few small cells do.", "film_alone": {"atoms_in_a_cell": {"O": 70, "Sn": 35}, "density_g_per_cm3": 6.86, "r²SCAN_permittivity_at_Γ_as_a_median_of_three_cells": {"static": 14.66, "optical": 4.26}, "gap_at_Γ_eV": {"r²SCAN": 1.22, "r²SCAN+rVV10": 1.19, "PBEsol": 0.62, "HSE06": 2.26, "DD-PBE0": 2.8}}, "definitions": "A cell's barrier is the highest top on the lowest chain of hops found that takes the guest from its lowest site to a site at least 10 Å away, and counts from the lowest site. The search, in r²SCAN, pulled the guest from the low sites in many directions, ran elastic bands between some of them, converged the saddles that mattered, and relaxed to both sides of each. The other methods were run only at the first site and r²SCAN's one or two highest tops, so they can miss their own highest. It's that atom's own barrier, with no field and no other defect. The charge is the whole cell's, and the barrier has no correction for its images. The film's strain energy is that of its atoms as they stand, with the guest taken away, over the untouched film. Its lasting change compares the last site with the first, each emptied and relaxed. Two of the film's atoms count as bonded up to 0.33 Å over their covalent radii's sum, unless both are Si, Ge, B or P and they share two or more N, O or C neighbours. A bond is listed as broken or made only if their distance also changes by over 0.5 Å, and a metal's contacts with metals, Si or Ge aren't listed.", "this_charge's_mean_energy_over_the_stablest_at_mid-gap_eV": {"r²SCAN": 0.0, "HSE06": 0.0}, "mean_barrier_eV": {"r²SCAN": 4.8, "r²SCAN+rVV10": 4.78, "PBEsol": 4.4, "HSE06": 4.91, "DD-PBE0": 4.89}, "methods_spread_percent_of_r²SCAN's": 11, "methods_agree_on_the_cells'_order": false, "rates": {"about": "log₁₀ of the rate a second of such a move, from each method's mean barrier, with an assumed prefactor of 10¹³ a second, no field, and the film and the charge unchanged. An error of 0.2 eV is 1.5 powers of ten at 400 °C.", "100 °C": {"r²SCAN": -51.8, "r²SCAN+rVV10": -51.6, "PBEsol": -46.4, "HSE06": -53.3, "DD-PBE0": -53.0, "r²SCAN's_slowest_and_fastest_cells": [-51.9, -51.6]}, "400 °C": {"r²SCAN": -22.9, "r²SCAN+rVV10": -22.8, "PBEsol": -19.9, "HSE06": -23.8, "DD-PBE0": -23.6, "r²SCAN's_slowest_and_fastest_cells": [-23.0, -22.8]}}, "by_cell": {"cell 1": {"search": "3 paths that a learned potential proposed, 242 pulls and 9 bands met 190 sites and 27 converged saddles, in 12,385 force calls, of which the last 5,354 gained little or nothing.", "barrier_eV": {"r²SCAN": 4.81, "r²SCAN+rVV10": 4.81, "PBEsol": 4.58, "HSE06": 4.78, "DD-PBE0": 4.77}, "r²SCAN": {"lowest_site": {"film's_bonds_changed": {"broken": {"Sn–O": 29}, "made": {"Sn–O": 31}}, "neighbours_Å": "O 2.01, O 2.03, O 2.04, O 2.11, O 2.17, O 2.19", "guest's_Bader_charge_e": 2.67, "cell's_moment_μB": 0, "film's_strain_energy_eV": 4.95, "atoms_within_3.6_Å_of_the_guest_xyz": "O -0.33 -0.39 1.94; O 0.08 -2.01 -0.28; O -1.98 0.48 0.20; O 0.98 1.84 -0.33; O -0.70 0.37 -2.02; O 1.99 -0.07 0.91; Sn 2.68 0.94 -1.06; O 2.63 -1.09 -1.24; Sn 2.19 -2.15 0.48; Sn -2.41 -0.43 2.03; Sn -2.19 2.46 0.82; O -1.31 3.11 -0.81; Sn -2.60 -0.59 -2.32"}, "highest_top": {"distance_from_the_lowest_site_Å": 7.4, "film's_bonds_changed_since_then": {"broken": {"Sn–O": 13}, "made": {"Sn–O": 12}}, "neighbours_Å": "O 1.98, O 2.00, O 2.07, O 2.17, O 2.19, O 2.75, O 2.84", "guest's_Bader_charge_e": 2.72, "cell's_moment_μB": 0, "film's_strain_energy_eV": 8.16, "atoms_within_3.6_Å_of_the_guest_xyz": "O 1.46 -0.47 1.25; O -1.51 0.06 -1.31; O -0.57 -1.96 0.34; O -0.42 1.76 1.20; O 0.83 -1.16 -1.67; O 1.13 1.15 -2.23; O 2.00 1.88 0.74; Sn 1.01 1.16 2.60; O -2.81 -0.61 1.10; Sn -0.54 0.16 -3.10; O -0.40 -0.63 3.06; Sn 0.79 -3.10 -0.76; Sn -1.65 -2.06 2.08; Sn 2.66 -0.33 -2.19; Sn -3.42 0.28 -0.69"}, "hops": [{"top_eV": 3.18, "neighbours_at_the_top_Å": "O 1.93, O 1.98, O 2.06, O 2.28, O 2.35, O 2.52", "next_site_eV": 0.59, "neighbours_there_Å": "O 1.91, O 2.02, O 2.03, O 2.10, O 2.21, O 2.32", "guest_moves_Å": 2.9, "film's_largest_move_Å": 2.1, "lesser_sites_passed": 1}, {"top_eV": 4.72, "top_is": "the highest point of a pull or a band, as no saddle converged", "neighbours_at_the_top_Å": "O 1.96, O 1.98, O 1.99, O 2.00, O 2.09", "next_site_eV": 3.85, "neighbours_there_Å": "O 1.99, O 2.01, O 2.04, O 2.19, O 2.23, O 2.23, O 2.74", "guest_moves_Å": 4.3, "film's_largest_move_Å": 1.5, "lesser_sites_passed": 3}, {"top_eV": 4.81, "neighbours_at_the_top_Å": "O 1.98, O 2.00, O 2.07, O 2.17, O 2.19, O 2.75, O 2.84", "next_site_eV": 3.33, "neighbours_there_Å": "O 2.01, O 2.04, O 2.11, O 2.15, O 2.22, O 2.36, O 2.40, O 2.54", "guest_moves_Å": 1.5, "film's_largest_move_Å": 1.2}, {"top_eV": 4.27, "neighbours_at_the_top_Å": "O 2.06, O 2.07, O 2.10, O 2.13, O 2.15, O 2.27, O 2.35", "next_site_eV": 2.71, "neighbours_there_Å": "O 2.04, O 2.06, O 2.07, O 2.17, O 2.22, O 2.27, O 2.27", "guest_moves_Å": 0.7, "film's_largest_move_Å": 2.1, "lesser_sites_passed": 4}, {"top_eV": 4.17, "top_is": "the highest point of a pull or a band, as no saddle converged", "neighbours_at_the_top_Å": "O 1.94, O 2.02, O 2.10, O 2.17, O 2.21, O 2.21", "next_site_eV": 2.54, "neighbours_there_Å": "O 1.98, O 2.03, O 2.05, O 2.08, O 2.17, O 2.22", "guest_moves_Å": 1.2, "film's_largest_move_Å": 1.7, "lesser_sites_passed": 1}, {"top_eV": 4.42, "neighbours_at_the_top_Å": "O 1.94, O 2.00, O 2.05, O 2.07, O 2.31, O 2.90", "next_site_eV": 2.66, "neighbours_there_Å": "O 1.98, O 2.05, O 2.05, O 2.09, O 2.12, O 2.12, O 2.95", "guest_moves_Å": 2.9, "film's_largest_move_Å": 0.8, "lesser_sites_passed": 1}], "film's_bonds_changed_at_the_end": {"broken": {"Sn–O": 15}, "made": {"Sn–O": 14}}, "lasting_change_in_the_film_eV": 1.55}}, "cell 2": {"search": "563 pulls and 22 bands met 467 sites and 44 converged saddles, in 35,144 force calls, of which the last 5,320 gained little or nothing. It had gone on from a lower site that was found after it first ended.", "barrier_eV": {"r²SCAN": 4.79, "r²SCAN+rVV10": 4.75, "PBEsol": 4.21, "HSE06": 5.04, "DD-PBE0": 5.01}, "r²SCAN": {"lowest_site": {"film's_bonds_changed": {"broken": {"Sn–O": 26}, "made": {"Sn–O": 21}}, "neighbours_Å": "O 2.02, O 2.04, O 2.06, O 2.13, O 2.18, O 2.29, O 2.31", "guest's_Bader_charge_e": 2.74, "cell's_moment_μB": 0, "film's_strain_energy_eV": 5.92, "atoms_within_3.6_Å_of_the_guest_xyz": "O -0.02 0.00 -2.02; O 0.16 -1.97 0.50; O -1.19 0.62 1.57; O 1.63 0.72 1.17; O 0.00 2.16 -0.30; O -2.12 -0.26 -0.83; O 2.01 -0.67 -0.91; Sn -1.77 2.44 0.68; Sn 1.59 -2.62 -1.00; Sn 3.33 -0.18 0.54; Sn -1.89 0.14 -2.82; Sn 1.68 0.18 -3.07; Sn 1.46 2.36 2.25"}, "highest_top": {"distance_from_the_lowest_site_Å": 10.0, "film's_bonds_changed_since_then": {"broken": {"Sn–O": 15}, "made": {"Sn–O": 16}}, "neighbours_Å": "O 2.00, O 2.08, O 2.09, O 2.11, O 2.13, O 2.17, O 2.51, O 2.61", "guest's_Bader_charge_e": 2.65, "cell's_moment_μB": 0, "film's_strain_energy_eV": 7.89, "atoms_within_3.6_Å_of_the_guest_xyz": "O 0.14 -0.13 1.99; O -0.40 1.24 -1.62; O 1.93 -0.79 0.05; O -1.87 -0.68 -0.70; O 1.28 1.65 0.45; O -0.24 -2.11 0.48; O -1.80 1.48 0.94; O 0.88 -1.04 -2.23; Sn 1.30 -1.84 1.75; Sn -1.11 -0.57 -2.65; Sn -2.26 -2.09 0.73; Sn 1.16 2.72 -1.23; Sn -2.23 2.12 -1.07; Sn -0.64 1.39 2.97; Sn 3.05 0.76 1.23; Sn 3.03 -0.52 -1.76"}, "hops": [{"top_eV": 4.46, "top_is": "the highest point of a pull or a band, as no saddle converged", "neighbours_at_the_top_Å": "O 1.99, O 2.04, O 2.05, O 2.06, O 2.15, O 2.51", "next_site_eV": 1.73, "neighbours_there_Å": "O 1.99, O 2.03, O 2.05, O 2.05, O 2.14, O 2.33, O 2.41", "guest_moves_Å": 2.4, "film's_largest_move_Å": 2.0, "lesser_sites_passed": 1}, {"top_eV": 3.92, "neighbours_at_the_top_Å": "O 1.97, O 2.02, O 2.02, O 2.03, O 2.04, O 2.87", "next_site_eV": 2.79, "neighbours_there_Å": "O 1.93, O 2.03, O 2.09, O 2.10, O 2.21, O 2.23, O 2.97", "guest_moves_Å": 2.4, "film's_largest_move_Å": 1.4, "lesser_sites_passed": 4}, {"top_eV": 3.69, "top_is": "the highest point of a pull or a band, as no saddle converged", "neighbours_at_the_top_Å": "O 1.93, O 2.01, O 2.03, O 2.13, O 2.38, O 2.43, O 2.51", "next_site_eV": 2.84, "neighbours_there_Å": "O 1.94, O 1.98, O 2.12, O 2.13, O 2.16, O 2.30", "guest_moves_Å": 0.8, "film's_largest_move_Å": 1.2, "lesser_sites_passed": 3}, {"top_eV": 3.6, "neighbours_at_the_top_Å": "O 1.99, O 2.03, O 2.04, O 2.06, O 2.25, O 2.27", "next_site_eV": 0.39, "neighbours_there_Å": "O 1.98, O 2.04, O 2.06, O 2.09, O 2.22, O 2.39", "guest_moves_Å": 3.5, "film's_largest_move_Å": 3.1, "lesser_sites_passed": 11}, {"top_eV": 3.13, "neighbours_at_the_top_Å": "O 1.96, O 2.02, O 2.04, O 2.08, O 2.18, O 2.82, O 2.84", "next_site_eV": 1.91, "neighbours_there_Å": "O 1.94, O 2.04, O 2.07, O 2.07, O 2.20, O 2.23", "guest_moves_Å": 2.4, "film's_largest_move_Å": 1.1}, {"top_eV": 4.79, "neighbours_at_the_top_Å": "O 2.00, O 2.08, O 2.09, O 2.11, O 2.13, O 2.17, O 2.51, O 2.61", "next_site_eV": 4.18, "neighbours_there_Å": "O 2.03, O 2.04, O 2.12, O 2.13, O 2.13, O 2.15, O 2.28", "guest_moves_Å": 2.3, "film's_largest_move_Å": 1.8, "lesser_sites_passed": 2}], "film's_bonds_changed_at_the_end": {"broken": {"Sn–O": 16}, "made": {"Sn–O": 17}}, "lasting_change_in_the_film_eV": -0.25}}}, "doubts": ["Some of these results are doubtful; see the notes after them."], "notes_on_the_results": {"doubts": ["At the highest top in cell 1, in PBEsol, an electron lies in the film, away from the guest.", "In cell 1 the guest leaves the film damaged, so a lower way probably exists, which may be a collective one."]}, "run_times": ["further relaxations at one charge, in r²SCAN at the searches' cutoff, in our DFT code, 2 runs (106 atoms): 71 to 83 s each on one H100.", "a stretch of the search for hops, in r²SCAN at the searches' cutoff, in our DFT code, 6 runs (106 atoms): 336 to 1,681 s each on one H100.", "searches for saddles and their ends with a learned potential, and not DFT, 6 runs (106 atoms): 373 to 711 s each on one shared H100.", "saddles from proposed paths, in r²SCAN at the searches' cutoff, in our DFT code (106 atoms): 120 s on one H100.", "single points in r²SCAN, with the search for lower states, in our DFT code, 9 runs (105 to 106 atoms): 121 to 1,297 s each on 8 vCPUs (AMD EPYC 9755).", "single points in r²SCAN, then r²SCAN+rVV10, then PBEsol, with the search for lower states, in our DFT code, 5 runs (106 atoms): 180 to 451 s each on 8 vCPUs (AMD EPYC 9755).", "single points in HSE06, then DD-PBE0, with the search for lower states, in our DFT code, 5 runs (106 atoms): 28 to 46 s each on one H100.", "relaxations of the film with the guest taken out, in r²SCAN at the searches' cutoff, in our DFT code, 3 runs (105 atoms): 327 to 588 s each on 4 vCPUs (AMD EPYC 9755).", "bands that could complete a lower chain, in r²SCAN at the searches' cutoff, in our DFT code (106 atoms): 15 s on one H100."]}